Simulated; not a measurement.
{"formula": "HoCoSi2", "space_group": "Cmcm", "property": "shifts of the vibrations at Γ with pressure", "method": {"name": "harmonic modes at Γ, from force constants by perturbation theory in r²SCAN, in cells with 2% less and more volume, with the shape and atoms relaxed", "program": "Our DFT code, with our own scripts for the modes and their slopes", "known_error": "In our only test on a metal, Sb, the slope was nearly twice the measured one, while in 14 insulators without moments, half of 62 measured slopes, all under 10 cm⁻¹ per GPa, were met within 0.4."}, "notes": ["A Grüneisen parameter is −d ln ν/d ln V, and a slope is that times the frequency over the bulk modulus, both at zero pressure and 0 K.", "In our tests, two codes' Grüneisen parameters differed by up to 0.15 for lines above 170 cm⁻¹, and mostly by up to 0.4 for those from 90 to 150, and none under 90 was compared. For a line near 90 cm⁻¹ that pressure softens fast, they were −5.9 and −4.4.", "In our tests on 20 non-magnetic metals in r²SCAN, 1.5 times the k-points along each axis changed the highest line's Grüneisen parameter by 3% or less in 18, and by 10 and 14% in the other two.", "The k-points can move a metal's low modes far: in our tests a denser mesh raised one by half in one metal, and made a large imaginary one real in another.", "Our tests of these vibrations against measurement had no crystal with a partly filled 4f shell in the core.", "The remaining notes are on the crystal's structure and ground state.", "Ho is calculated as trivalent, with its 4f electrons held in the core, so their moment and levels are left out. Its PAW file is pslibrary's, regenerated with an added f projector that was set by agreement with VASP."], "caution": "Some of these results are doubtful; see the notes after them.", "values": {"highest_mode_slope_cm-1_per_GPa": 6.0, "highest_mode_gruneisen_parameter": 1.86, "least_gruneisen_parameter_of_modes_from_50_cm-1": 0.7, "modes": [{"frequency_cm-1": 88, "symmetry": "B1g", "allowed_in": "Raman", "gruneisen_parameter": 2.6, "slope_cm-1_per_GPa": 1.7, "kinetic_energy_and_motion": "Ho 82%"}, {"frequency_cm-1": 98, "symmetry": "B3g", "allowed_in": "Raman", "gruneisen_parameter": 2.1, "slope_cm-1_per_GPa": 1.5, "kinetic_energy_and_motion": "Ho 92%"}, {"frequency_cm-1": 103, "symmetry": "B1g", "allowed_in": "Raman", "gruneisen_parameter": 1.6, "slope_cm-1_per_GPa": 1.3, "kinetic_energy_and_motion": "Co 65%, Si 26%"}, {"frequency_cm-1": 110, "symmetry": "Ag", "allowed_in": "Raman", "gruneisen_parameter": 2.4, "slope_cm-1_per_GPa": 1.9, "kinetic_energy_and_motion": "Ho 100%"}, {"frequency_cm-1": 115, "symmetry": "B3g", "allowed_in": "Raman", "gruneisen_parameter": 0.7, "slope_cm-1_per_GPa": 0.6, "kinetic_energy_and_motion": "Co 68%, Si 25%"}, {"frequency_cm-1": 125, "symmetry": "B3u", "allowed_in": "infrared", "gruneisen_parameter": 1.5, "slope_cm-1_per_GPa": 1.3, "kinetic_energy_and_motion": "Co 51%, Ho 28%, Si 21%"}, {"frequency_cm-1": 126, "symmetry": "B1u", "allowed_in": "infrared", "gruneisen_parameter": 1.3, "slope_cm-1_per_GPa": 1.2, "kinetic_energy_and_motion": "Co 51%, Ho 27%, Si 22%"}, {"frequency_cm-1": 149, "symmetry": "B2u", "allowed_in": "infrared", "gruneisen_parameter": 1.6, "slope_cm-1_per_GPa": 1.8, "kinetic_energy_and_motion": "Ho 40%, Co 40%, Si 20%"}, {"frequency_cm-1": 222, "symmetry": "B1u", "allowed_in": "infrared", "gruneisen_parameter": 1.5, "slope_cm-1_per_GPa": 2.5, "kinetic_energy_and_motion": "Si 86%"}, {"frequency_cm-1": 224, "symmetry": "B1g", "allowed_in": "Raman", "gruneisen_parameter": 1.18, "slope_cm-1_per_GPa": 2.0, "kinetic_energy_and_motion": "Si 91%"}, {"frequency_cm-1": 235, "symmetry": "B3u", "allowed_in": "infrared", "gruneisen_parameter": 1.59, "slope_cm-1_per_GPa": 2.8, "kinetic_energy_and_motion": "Si 87%"}, {"frequency_cm-1": 253, "symmetry": "Ag", "allowed_in": "Raman", "gruneisen_parameter": 1.25, "slope_cm-1_per_GPa": 2.3, "kinetic_energy_and_motion": "Co 85%"}, {"frequency_cm-1": 303, "symmetry": "B2u", "allowed_in": "infrared", "gruneisen_parameter": 1.15, "slope_cm-1_per_GPa": 2.6, "kinetic_energy_and_motion": "Si 99%; stretches Co–Si"}, {"frequency_cm-1": 319, "symmetry": "B3u", "allowed_in": "infrared", "gruneisen_parameter": 1.97, "slope_cm-1_per_GPa": 4.7, "kinetic_energy_and_motion": "Si 72%, Co 28%; stretches Co–Si"}, {"frequency_cm-1": 327, "symmetry": "Ag", "allowed_in": "Raman", "gruneisen_parameter": 1.15, "slope_cm-1_per_GPa": 2.8, "kinetic_energy_and_motion": "Si 100%; stretches Co–Si"}, {"frequency_cm-1": 340, "symmetry": "B1u", "allowed_in": "infrared", "gruneisen_parameter": 1.27, "slope_cm-1_per_GPa": 3.2, "kinetic_energy_and_motion": "Si 71%, Co 28%; stretches Co–Si"}, {"frequency_cm-1": 360, "symmetry": "B1g", "allowed_in": "Raman", "gruneisen_parameter": 2.0, "slope_cm-1_per_GPa": 5.3, "kinetic_energy_and_motion": "Si 71%, Co 29%; stretches Co–Si"}, {"frequency_cm-1": 377, "symmetry": "B3g", "allowed_in": "Raman", "gruneisen_parameter": 1.62, "slope_cm-1_per_GPa": 4.5, "kinetic_energy_and_motion": "Si 77%, Co 22%; stretches Co–Si"}, {"frequency_cm-1": 386, "symmetry": "B2u", "allowed_in": "infrared", "gruneisen_parameter": 1.49, "slope_cm-1_per_GPa": 4.3, "kinetic_energy_and_motion": "Si 60%, Co 39%; stretches Co–Si"}, {"frequency_cm-1": 386, "symmetry": "B3g", "allowed_in": "Raman", "gruneisen_parameter": 2.21, "slope_cm-1_per_GPa": 6.3, "kinetic_energy_and_motion": "Si 94%"}, {"frequency_cm-1": 437, "symmetry": "Ag", "allowed_in": "Raman", "gruneisen_parameter": 1.86, "slope_cm-1_per_GPa": 6.0, "kinetic_energy_and_motion": "Si 86%; stretches Co–Si"}], "bulk_modulus_GPa": 135, "percent_change_of_axes_for_1_percent_of_volume": {"a": 0.44, "b": 0.25, "c": 0.31}}, "structure": {"cell": {"a": 3.986, "b": 16.16, "c": 3.938}, "sites": [["Ho", "4c", 0, 0.1087, 0.25], ["Co", "4c", 0, 0.3213, 0.25], ["Si", "4c", 0, 0.4573, 0.25], ["Si", "4c", 0, 0.7502, 0.25]], "relaxed_in": "r²SCAN", "starting_structure": "a measured one from the Crystallography Open Database"}, "ground_state": {"method": "r²SCAN", "program": "our DFT code", "energy_above_hull_meV_per_atom": 0, "magnetic_order_without_4f_moments": "none"}, "notes_on_the_results": {"notes": ["If it's really a metal, free electrons largely hide the infrared lines.", "A separate calculation of its harmonic spectrum, by frozen waves, found no imaginary mode at its own wavevectors."]}, "run_times": {"this_property": ["Our DFT code, r²SCAN relaxation in a fixed cell, 8 runs (8 atoms, 720 k-points): from 10 s to 28 s (both of those: 3 steps) on 16 vCPUs, summing to 2.5 min.", "Our DFT code, r²SCAN DFPT Γ-point phonons with their ground state, 3 runs (8 atoms, 720 k-points): 11 to 14 min each on 16 vCPUs (Intel Xeon), summing to 37 min.", "Together these used 11 vCPU-hours."]}}